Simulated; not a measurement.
{"subject": "Segregation of Sn to the coincidence interface of Ru(0001) with N-terminated WC-type TaN(0001)", "series": ["Guests at the coincidence interface of Ru(0001) with N-terminated WC-type TaN(0001), in which the guest changes", "Sn at the interfaces of Ru (hcp), in which the other material or the faces that meet changes"], "method": "Plane-wave PAW r²SCAN, at a cutoff of 510 eV, with no spin–orbit coupling, zero-point energy or entropy. The periodic cell has 187 sites and one guest for every 1.01 nm² of the interface, 10.8 Å from its images. Its size is fixed, and its second interface, whose atoms are held, is 12.3 Å away across the Ru. The learned potential PET-MAD proposed forms at the interface from 27 starts. r²SCAN relaxed 7 of those forms, mostly the likeliest to be lowest. The perfect crystal, in a cell of 96 sites, was searched likewise. The starts had the guest both on sites and in holes, and an atom that it replaces goes to the perfect crystal. A guest beside a vacancy wasn't tried, and a large one may lie lower there. Nor was it tried on the sites of the TaN or inside that, where it may lie lower. Relaxations ran to 0.015 eV/Å, looser than the program's default, on 4 k-points with a Gaussian smearing of 0.25 eV. Each energy is a single point on 25 k-points, at a smearing of 0.15 eV, with a search for lower electronic states, extrapolated to no smearing. In those the program solves a few k-points and interpolates to the rest, which isn't its default, and the search's trials take a coarser mesh. The other cells' meshes are about as dense. The other methods are such single points on r²SCAN's lowest structures, scaled to their own volume of Ru: PBEsol (480 eV, lengths × 0.9954) and RPBE (480 eV, lengths × 1.0116). Neighbours are an element's atoms up to 1.25 times as far as its nearest. A segregation energy is a form's energy less that of the guest's lowest form in the perfect crystal, so a negative one means that the interface binds it. Whether the guest would dissolve or precipitate isn't tested.", "known_errors": "In our tests on 6 cases at interfaces, twice the area moved the lowest segregation energy by 0.04 eV on average (8% of the mean size, and at most 0.11 eV), and the change in the work of separation by 0.07 eV on average (8% of the mean size, and at most 0.18 eV). Harder searches on other potentials found a form over 0.05 eV lower, in the bulk or at the interface, in none of 20 random cases, and on the faces in 4 of 20. None of those tests had a compound wire or SiO2. ", "lab_check": "Too few measurements could be compared to pass or fail our segregation energies at interfaces. Against the only one, a loosely measured enthalpy at Al's interface with Al₂O₃, r²SCAN bound the guest too weakly, by 57% of the measured size.", "clean_interface": {"method": "r²SCAN", "surface_cells_of_wire_and_partner": [16, 13], "angle_between_their_shortest_lattice_vectors_deg": 13.9, "wire_strain_percent": 0, "partner_principal_strains_percent": [2.2, 2.2], "wire_thickness_A": 12.3, "partner_thickness_A": 10.0, "wire_atoms_in_a_full_layer": 16, "wire_atoms_added_at_the_interface": 0, "wires_outer_layers": [{"atoms": 16, "spacing_from_the_partners_first_layer_A": 1.81}], "pairs_across_the_interface": {"Ru-N": {"shortest_A": 1.97, "within_2.6_A": {"pairs_per_nm2": 18.7, "mean_A": 2.11}}, "Ru-Ta": {"shortest_A": 2.98, "within_3.79_A": {"pairs_per_nm2": 35.5, "mean_A": 3.43}}}, "work_of_separation_J_m2": 3.05, "work_of_parting_one_layer_within_the_wire_J_m2": 5.81, "found_by": "learned potentials' searches over translations and the number of the wire's atoms, with the lowest forms relaxed in r²SCAN. The orientation and termination were chosen, and the interface was kept sharp."}, "in_the_perfect_crystal": [{"form": "in place of Ru", "r²SCAN": {"site_without_the_guest": {"neighbours": "12 Ru at a mean 2.67 Å", "Voronoi_volume_A3": 13.5}, "guest_to_neighbours_A": {"Ru": [2.72, 2.72, 2.72, 2.72, 2.72, 2.72, 2.76, 2.76, 2.76, 2.76, 2.76, 2.77]}, "guest_Voronoi_volume_A3": 14.5, "largest_move_of_the_host_A": 0.08, "guest_Bader_charge_e": 0.64}}], "at_the_interface": [{"form": "in place of Ru, 0.9 Å from the plane", "such_places_per_nm2": 2.96, "r²SCAN": {"site_without_the_guest": {"neighbours": "1 N at a mean 2.12 Å and 9 Ru at a mean 2.69 Å", "Voronoi_volume_A3": 12.8}, "guest_to_neighbours_A": {"N": [2.25, 2.62, 2.73], "Ru": [2.67, 2.67, 2.69, 2.71, 2.74, 2.75, 2.81, 2.87, 2.87], "Ta": [3.08]}, "guest_Voronoi_volume_A3": 13.7, "largest_move_of_the_host_A": 0.12, "guest_Bader_charge_e": 1.01, "segregation_energy_eV": -0.42}}, {"form": "in place of Ru, 0.9 Å from the plane", "such_places_per_nm2": 2.96, "r²SCAN": {"site_without_the_guest": {"neighbours": "1 N at a mean 2.00 Å and 9 Ru at a mean 2.66 Å", "Voronoi_volume_A3": 12.8}, "guest_to_neighbours_A": {"N": [2.07], "Ru": [2.67, 2.68, 2.72, 2.73, 2.74, 2.75, 2.79, 2.79, 2.8]}, "guest_Voronoi_volume_A3": 13.8, "largest_move_of_the_host_A": 0.1, "guest_Bader_charge_e": 0.99, "segregation_energy_eV": -0.28}}, {"form": "in place of Ru, 3.0 Å from the plane (the roomiest site)", "such_places_per_nm2": 2.96, "r²SCAN": {"site_without_the_guest": {"neighbours": "12 Ru at a mean 2.67 Å", "Voronoi_volume_A3": 13.5}, "guest_to_neighbours_A": {"Ru": [2.7, 2.73, 2.74, 2.74, 2.74, 2.74, 2.75, 2.76, 2.76, 2.76, 2.77, 2.77]}, "guest_Voronoi_volume_A3": 14.7, "largest_move_of_the_host_A": 0.15, "guest_Bader_charge_e": 0.66, "segregation_energy_eV": -0.25}}, {"form": "in place of Ru, 0.9 Å from the plane", "such_places_per_nm2": 2.96, "r²SCAN": {"site_without_the_guest": {"neighbours": "1 N at a mean 1.99 Å and 9 Ru at a mean 2.66 Å", "Voronoi_volume_A3": 12.8}, "guest_to_neighbours_A": {"N": [2.06], "Ru": [2.65, 2.7, 2.7, 2.72, 2.74, 2.75, 2.79, 2.8, 2.82]}, "guest_Voronoi_volume_A3": 13.8, "largest_move_of_the_host_A": 0.11, "guest_Bader_charge_e": 1.0, "segregation_energy_eV": -0.23}}, {"form": "in place of Ru, 0.9 Å from the plane", "such_places_per_nm2": 2.96, "r²SCAN": {"site_without_the_guest": {"neighbours": "1 N at a mean 2.17 Å and 9 Ru at a mean 2.65 Å", "Voronoi_volume_A3": 12.7}, "guest_to_neighbours_A": {"N": [2.23, 2.72, 2.73], "Ru": [2.65, 2.67, 2.69, 2.7, 2.72, 2.72, 2.8, 2.81, 2.82]}, "guest_Voronoi_volume_A3": 13.6, "largest_move_of_the_host_A": 0.13, "guest_Bader_charge_e": 1.04, "segregation_energy_eV": -0.2}}, {"form": "in place of Ru, 0.8 Å from the plane (the tightest site)", "such_places_per_nm2": 2.96, "r²SCAN": {"site_without_the_guest": {"neighbours": "2 N at a mean 2.23 Å, 9 Ru at a mean 2.69 Å and 3 Ta at a mean 3.49 Å", "Voronoi_volume_A3": 12.6}, "guest_to_neighbours_A": {"N": [2.33, 2.36], "Ru": [2.69, 2.7, 2.7, 2.7, 2.71, 2.72, 2.77, 2.81, 2.89], "Ta": [3.15, 3.79, 3.8]}, "guest_Voronoi_volume_A3": 13.6, "largest_move_of_the_host_A": 0.13, "guest_Bader_charge_e": 1.05, "segregation_energy_eV": -0.14}}], "lowest_form": {"segregation_energy_eV": {"r²SCAN": -0.42, "PBEsol": -0.46, "RPBE": -0.43}, "agreement": "The methods agree on the sign. In r²SCAN, PBEsol and RPBE the interface binds the guest. They span 0.04 eV, or 9% of the largest."}, "cohesion": {"method": "The cell is parted between its two materials by 13 Å of vacuum, with a dipole correction, and relaxed. The change in the work of separation is the guest's energy on the faces less that in its lowest form at the interface (Rice and Wang's measure), so a positive one strengthens it and a negative one embrittles it. This is ideal brittle parting, with no plasticity, and it matters only as far as the guest gathers there. r²SCAN relaxed 3 of the potential's forms on the faces. The two materials stay joined at the cell's second interface.", "lab_check": "This sort missed its lab check, of the sign of a guest's effect on adhesion. With the guest in the lowest form that counted on either face, r²SCAN (in some cases r²SCAN+rVV10) had the right sign in 12 of 13 cases where it lowers a measured adhesion, and in 6 of 11 where it raises one (3 of 11 before we found values on oxides' faces unsound, and stopped counting them). With the guest kept on the wire's face those were 9 of 13 and 9 of 11. Most of the measurements are loose, and a bare face can be far more reactive than a real one.", "doubts": ["Some of these results are doubtful; see the notes after them."], "with_the_guest_on_the_face_of_the_wire": {"form": "in place of Ru, 0.5 Å beyond the outermost plane of the face of Ru", "r²SCAN": {"site_without_the_guest": {"neighbours": "9 Ru at a mean 2.66 Å"}, "guest_off_that_site_A": 0.46, "guest_to_neighbours_A": {"Ru": [2.82, 2.82, 2.82, 2.82, 2.82, 2.82, 2.97, 2.97, 2.98]}, "largest_move_of_the_host_A": 0.09, "guest_Bader_charge_e": 0.36, "change_in_work_function_eV": -0.07, "segregation_energy_eV": -2.47}, "change_in_work_of_separation_eV_per_guest": {"r²SCAN": -2.04, "PBEsol": -2.06, "RPBE": -1.87}, "at_this_coverage": {"r²SCAN": {"J_m2": -0.32, "percent_of_the_clean_work": -10.6}}, "agreement": "The methods agree on the sign. In r²SCAN, PBEsol and RPBE it lowers the work of separation of the interface. They span 0.19 eV, or 9% of the largest."}, "with_the_guest_on_the_face_of_the_other_material": {"form": "added, 1.6 Å beyond the outermost plane of the face of TaN", "r²SCAN": {"guest_to_neighbours_A": {"N": [2.23, 2.23, 2.23]}, "largest_move_of_the_host_A": 0.15, "guest_Bader_charge_e": 1.36, "change_in_work_function_eV": -0.97, "segregation_energy_eV": -2.1}, "change_in_work_of_separation_eV_per_guest": {"r²SCAN": -1.68, "PBEsol": -1.63, "RPBE": -1.46}, "at_this_coverage": {"r²SCAN": {"J_m2": -0.27, "percent_of_the_clean_work": -8.7}}, "agreement": "The methods agree on the sign. In r²SCAN, PBEsol and RPBE it lowers the work of this parting, which isn't the easiest. They span 0.22 eV, or 13% of the largest."}, "notes_on_the_results": {"doubts": ["So its faces are metastable, and the value of a guest that disturbs them is unsure by up to about 0.5 eV."]}}, "structure": {"about": "The lowest form at the interface, relaxed in r²SCAN, in Å, from the guest outwards. The interface is normal to z.", "cell": [[10.817, 0.0, 0.0], [-5.409, 9.368, 0.0], [-5.409, 3.123, 22.328]], "atoms": "Sn 0.00 0.00 0.00; N 1.30 -0.34 1.80; N -1.64 -1.06 1.75; Ru -1.31 2.32 0.01; Ru 1.37 -0.79 -2.15; Ru -1.39 -0.80 -2.16; Ru -0.01 1.60 -2.18; N -0.84 1.79 1.88; Ru -1.43 -2.33 0.06; Ru 2.74 0.07 0.10; Ru 1.37 -2.45 0.04; Ru 1.45 2.47 -0.03; Ru -2.87 0.01 0.11; Ta -0.39 0.11 3.05; N 0.45 -3.25 1.74; Ru -0.02 -3.10 -2.06; Ru -2.69 1.55 -2.07; Ru 2.68 1.56 -2.07; N 2.06 2.52 1.86; Ta 1.68 -2.03 2.99; Ta 2.53 0.84 3.02; Ru 0.00 0.01 -4.22; N -3.68 1.08 1.76; Ta -1.22 -2.75 2.98; Ta 0.42 2.99 3.00; Ta -3.30 -0.59 3.00; Ta -2.49 2.30 3.00; N 4.18 0.33 1.76; Ru 4.02 -0.77 -2.08; N 3.39 -2.50 1.85; Ru -2.70 -3.10 -2.11; Ru 3.97 -2.38 -0.05; Ru 2.69 -3.12 -2.12; Ru -4.07 -0.77 -2.09; Ru -4.04 2.29 -0.06; Ru -1.36 3.91 -2.13; Ru 1.34 3.93 -2.14; N 1.28 -0.36 4.48; N -1.65 -1.08 4.47; N -0.82 1.81 4.50; Ru 2.70 0.02 -4.23; Ru -1.36 -2.34 -4.24; Ru 1.34 -2.35 -4.24; Ru -2.72 0.02 -4.23; Ru -1.36 2.36 -4.24; Ru 1.36 2.36 -4.25; N 0.03 4.69 1.89; N -2.49 -4.01 1.84; N -4.52 -1.83 1.86; N -2.87 4.02 1.86; Ru 5.31 0.02 -0.05; Ru -2.70 4.60 -0.05; Ru -2.72 -4.59 -0.06; N 0.43 -3.24 4.45; N 2.10 2.51 4.49; Ta 4.61 -1.30 3.00; Ta -0.40 0.12 5.89; N -3.73 1.10 4.47; Ru -5.42 1.57 -2.08; Ru -4.07 3.92 -2.08; N 3.35 -2.51 4.48; N 4.19 0.37 4.47; Ru -0.01 -4.66 -4.20; Ru 4.04 2.36 -4.20; Ru -4.05 2.35 -4.20; Ru 4.04 -2.34 -4.24; Ta -5.38 1.57 2.96; Ta 3.77 -4.18 3.00; Ta 1.68 -2.04 5.88; Ta 2.52 0.84 5.89; N -2.47 -3.96 4.48; N 0.02 4.69 4.49; Ru -1.35 -0.76 -6.36; Ru 1.36 -0.78 -6.36; Ru 0.01 1.57 -6.39; Ru 5.39 -3.11 -2.13; Ta -1.23 -2.76 5.88; Ta 0.43 3.00 5.88; N -4.54 -1.79 4.49; N -2.91 3.98 4.48; Ta -3.31 -0.59 5.88; Ta -2.49 2.29 5.88; Ru 5.40 0.00 -4.21; Ru 2.70 -4.68 -4.23; N -5.83 3.27 1.75; Ta -4.57 4.45 2.99; Ru 6.66 -2.29 -0.05; Ru -0.01 -3.11 -6.36; Ru -2.70 1.57 -6.36; Ru 2.71 1.57 -6.36; Ru -5.39 4.65 0.07; Ru 5.40 -4.68 -0.08; Ru -6.73 2.42 -0.04; N 1.27 -0.36 7.30; N -0.82 1.81 7.28; N -1.65 -1.07 7.30; Ta 4.60 -1.31 5.88; Ru 4.06 -0.77 -6.37; Ru 2.70 -3.12 -6.39; N 2.10 2.51 7.28; Ta -4.14 -3.48 5.88; N 0.42 -3.24 7.30; Ta -1.65 5.17 5.88; N -5.81 3.24 4.47; Ru -6.77 3.93 -2.08; Ta 6.70 -3.48 3.00; Ta -5.39 1.57 5.88; N -3.74 1.10 7.30; Ru 6.75 -2.33 -4.23; Ru 5.40 -4.67 -4.25; N 3.34 -2.51 7.28; Ru 5.41 1.57 -6.34; Ru 1.34 -5.46 -6.36; Ru 0.02 0.00 -8.50; N 0.01 4.69 7.26; Ta -4.57 4.45 5.88; N -4.55 -1.78 7.27; Ta -0.40 0.12 8.77; N -2.92 3.98 7.27; Ta -7.46 3.71 3.00; Ru -2.69 0.01 -8.48; Ru 2.70 0.00 -8.48; Ru -1.33 2.34 -8.51; Ru -1.35 -2.32 -8.52; Ru 1.35 -2.34 -8.52; Ru 1.36 2.35 -8.52; Ru 5.40 -3.11 -6.41; Ta 2.51 0.83 8.76; Ta 1.66 -2.04 8.77; Ta 0.41 3.00 8.75; Ta -1.24 -2.75 8.77; Ru 6.75 -0.76 -6.37; Ru 4.05 -5.46 -6.41; Ta -3.31 -0.58 8.76; Ta -2.51 2.30 8.77; Ru -4.05 2.35 -8.47; Ru 0.00 -4.66 -8.48; Ru 4.06 2.36 -8.46; Ru 4.04 -2.35 -8.51; N -6.63 0.37 7.30; N -5.82 3.24 7.30; Ta 4.61 -1.30 8.77; Ru 5.41 0.01 -8.47; Ru 2.71 -4.68 -8.51; N 1.27 -0.36 10.00; N -0.83 1.83 9.90; N -1.65 -1.06 10.00; Ta -7.47 3.72 5.88; Ru 8.11 -4.66 -4.23; Ta -1.66 5.19 8.75; N 2.04 2.51 9.89; Ta -5.40 1.57 8.80; N 0.41 -3.24 10.00; Ru -1.32 -0.67 -10.58; Ru 1.44 -0.85 -10.58; N -3.68 1.09 10.01; N 3.36 -2.52 9.90; Ru 0.07 1.58 -10.65; Ru 8.11 -3.10 -6.39; Ru 6.77 -5.45 -6.40; Ta -4.59 4.45 8.76; N 0.01 4.69 9.85; Ru 2.74 1.49 -10.53; Ru -2.68 1.65 -10.54; N -4.53 -1.83 9.89; Ru -0.09 -3.15 -10.58; N -2.89 4.03 9.89; Ru 6.76 -2.33 -8.52; Ru 5.41 -4.67 -8.53; Ru 4.13 -0.82 -10.54; Ru 2.70 -3.17 -10.65; Ru 5.42 1.57 -10.50; Ru 1.28 -5.44 -10.53; N -7.89 5.41 7.28; N -6.68 0.32 10.01; N -5.84 3.30 10.01; Ta -7.48 3.70 8.77; Ru 5.44 -3.12 -10.59; Ru 6.82 -0.71 -10.53; Ru 4.05 -5.43 -10.59; Ru 9.46 -5.46 -6.36; Ru 8.12 -4.65 -8.51; Ru 6.75 -5.48 -10.59; Ru 8.08 -3.07 -10.65; N -7.91 5.40 9.90; Ta -9.54 5.89 8.75; Ru 9.40 -5.48 -10.54"}, "run_times": ["relaxations with the learned potential PET-MAD, which propose the guest's sites, 3 runs (96 to 187 atoms): 149 to 307 s each on 16 vCPUs (AMD EPYC, Intel Xeon).", "r²SCAN relaxation, 4 runs (96 to 97 atoms): 80 to 1,051 s each on 8 vCPUs (AMD EPYC, Intel Xeon).", "r²SCAN single point, with a search for lower electronic states, in the DFT code, 2 runs (96 atoms): 664 to 1,417 s each on 8 vCPUs (AMD EPYC, Intel Xeon).", "PBEsol stresses of the perfect crystal, for its lattice, in the DFT code (2 atoms): 13 s on 16 vCPUs (AMD EPYC).", "PBEsol single point, with a search for lower electronic states, in the DFT code, 2 runs (96 atoms): 488 to 578 s each on 8 vCPUs (AMD EPYC).", "RPBE stresses of the perfect crystal, for its lattice, in the DFT code (2 atoms): 13 s on 16 vCPUs (AMD EPYC).", "RPBE single point, with a search for lower electronic states, in the DFT code, 2 runs (96 atoms): 502 to 588 s each on 8 vCPUs (AMD EPYC).", "r²SCAN relaxation, 9 runs (187 atoms): 272 to 587 s each on 16 vCPUs (AMD EPYC, Intel Xeon, Intel Xeon 6975P-C).", "r²SCAN single point, with a search for lower electronic states, in the DFT code, in which at least one calculation stopped for want of memory (187 atoms): 2,341 s on 16 vCPUs (AMD EPYC).", "r²SCAN single point, with a search for lower electronic states, in the DFT code, 2 runs (187 atoms): 135 to 385 s each on one H200.", "r²SCAN single point, with a search for lower electronic states, in the DFT code, 6 runs (187 atoms): 1,522 to 2,905 s each on 16 vCPUs (AMD EPYC, AMD EPYC 9755, Intel Xeon, Intel Xeon 6975P-C).", "PBEsol single point, with a search for lower electronic states, in the DFT code, 3 runs (187 to 188 atoms): 51 to 67 s each on one H100.", "PBEsol single point, with a search for lower electronic states, in the DFT code, 2 runs (187 atoms): 44 to 80 s each on one H200.", "RPBE single point, with a search for lower electronic states, in the DFT code, 3 runs (187 to 188 atoms): 47 to 78 s each on one H100.", "RPBE single point, with a search for lower electronic states, in the DFT code, 2 runs (187 atoms): 51 to 85 s each on one H200.", "r²SCAN relaxation (187 atoms): 21 s on one H200.", "r²SCAN relaxation, 4 runs (187 to 188 atoms): 24 to 34 s each on one H100.", "r²SCAN single point, with a search for lower electronic states, in the DFT code, 2 runs (187 to 188 atoms): 395 to 396 s each on one H100."]}